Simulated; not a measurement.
{"subject": "A step of wet etching: the Si–As bond of Si(OH)₃–AsH₂, attacked in water by HO₂⁻, as an oxidant, with 3 further water molecules", "context": "The cluster is a free molecule that stands for one site of arsenic-doped silicon, with no lattice to hold it. The etchant is met in the SC-1 clean. Clusters and etchants are crossed systematically, so this needn't be a workable etch, and one step's rate isn't a film's etch rate.", "cluster_smiles": "O[Si:1](O)(O)[AsH2:2]", "etchant_smiles": "[O-:3][OH:4]", "numbered_atoms": "1 is the centre, 2 leaves it, and 3 or an atom like it attacks, and parts from 4. Protons on N, O, S and halogens are free to move, so the names are of the starting forms.", "total_charge": -1, "method": {"search": "A learned potential (OrbMol-v2), with a correction for the solvent that we fitted to DFT, searched at random for the complexes, intermediates and saddles, with protons passing directly or by way of the other molecules. It kept only paths on which the named etchant breaks the named bond, though a water may bind the centre too, and which leave the cluster's other bonds whole. So an attack by another of the molecules, on another bond or on a capping group may be faster. Most of that search ran on a quicker network that we taught to copy the potential, which then refined the lowest. All structures are closed shells, so no path by way of radicals, or of the solid's own electrons and holes, was searched.", "structures_and_vibrations": "B3LYP-D4 in PySCF, in a C-PCM continuum of water with SMD's radii (but at least 2 Å for metals), then converged the lowest candidates, followed each saddle downhill to both its ends by relaxations in short steps, and gave the vibrations, by differences of its forces. Its basis is def2-SVP on H to F, and def2-TZVP on heavier atoms without the main groups' f functions, with diffuse functions on N, chalcogens and halogens. Every structure, vibration and energy here is from DFT or beyond. ", "energies": "Final energies are single points by PySCF, in the def2-TZVPD basis with density fitting, in SMD's continuum of water at 25 °C, with SMD18's radii for Br and I and at least 2 Å for each metal. Elements past Kr have def2's scalar-relativistic core potentials, and there is no other relativity, no spin–orbit coupling and no counterpoise correction. The second continuum is C-PCM, with 1.2 times the van der Waals radii (1.32 Å for H, and at least 2.4 Å for metals) and no surface tensions. The values in a vacuum are on the same structures. There most ions with two or more negative charges don't bind their last electrons, which only the basis holds in. CCSD(T) is a composite estimate of its basis limit in a vacuum, with ωB97M-V's solvation energy added: Hartree–Fock in quadruple zeta, MP2's correlation extrapolated from triple and quadruple zeta (both by PySCF), and Psi4's DLPNO-CCSD(T) less its local MP2 in triple zeta, with its normal cut-offs, but for a tight one on pairs and looser ones on triples. The bases are jun-cc-pV(n+d)Z for H, B to F and Al to Cl, cc-pwCVnZ for the d block, and aug-cc-pwCVnZ less its highest diffuse shell for the heavier p block, with core potentials from Cu on. The d block's outer cores and the heavier p block's d shells are correlated, and other cores are frozen. On 14 small reactions of ours, the local approximation was 0.014 eV (0.6% of their mean size) from canonical CCSD(T) on average, and at most 0.04 eV (3%), and bound every complex a little too weakly.", "charges_and_bond_orders": "Charges, Wiberg's bond orders (both in intrinsic atomic orbitals) and frontier levels are ωB97M-V's in SMD. Atoms are numbered by their lines in that point's own structure, and angles are in degrees.", "free_energies": "A free energy adds to each method's energy the zero-point and thermal terms of a rigid rotor and harmonic oscillator, with Grimme's free-rotor entropy for soft modes, at 1 mol/L. Each state is the lowest arrangement that was found for it, with no symmetry number or entropy of conformers, so values are for one bond. Changes of conformer and of hydrogen bonds, the moves of protons away from an intermediate's centre or within the reactants' and products' complexes, and a metal's uptake of water are all taken to be fast.", "barriers_and_rates": "The barrier is the largest rise in free energy along the path, from the separate reactants, their complex, or any intermediate that is reached before that rise's top. B3LYP-D4, with estimated thermal terms, judges which minima off the path are so reached. But where such a minimum seemed deep enough to raise the barrier, and its way in lay within about 30 kJ/mol of that top, ωB97M-V at 25 °C settles it for all methods. Every method's barrier is along the path that is lowest by ωB97M-V, which needn't be its own lowest. Rates are Eyring's, with no tunnelling or recrossing. The continuum is that of pure water at 25 °C at every temperature, which is a rough stand-in for a hot or concentrated bath, and its own entropy is counted in the energy. Bringing molecules together costs a gas's entropy here, so a barrier from the separate reactants probably grows too fast with temperature, by roughly 15 kJ/mol in 100 K, and these rates give no reliable activation energy."}, "known_errors": "These calculations missed their check against measurements, in every method. On 31 measured rates of molecules in water, ωB97M-V's barriers are 13 kJ/mol (17%) off on average, which is over a hundredfold in rate. It orders 49 of 53 clearly different pairs of molecules' rates rightly, but its differences are about as far off as the measured ones are large. Against 19 etch rates of Si, Ge and their compounds, each taken as one site's barrier, it's 27 kJ/mol (30%) off, and orders only 16 of 21 clear pairs rightly, so it doesn't predict selectivities. Its 22 activation energies are 30 kJ/mol (51%) too low on average. No molecule tested an oxidation, fluoride's attack on Si, or any bond of Si or Ge but Si–O, and nothing tested HfO₂, ZrO₂, a low-k film or any III–V compound but AlN. In our oxidations by peroxides, ωB97M-V is on average 14 kJ/mol (about 12% of the barrier) above CCSD(T) at 100 highest saddles whose O–O is over 1.7 Å, by up to 49, but on average level with it at 292 shorter ones. So a barrier with a long O–O is probably too high, and its choice between two mechanisms with unlike O–O lengths is unreliable. The products' complex is the lowest oxidised form that was found, which may lie further steps beyond the last saddle. In our own tests, three new searches in place of the one, with an earlier and less thorough way of following them up, moved 102 barriers by 4 kJ/mol (6%) on average, 13 of them by over 10, and by at most 26. Converging and vibrating the structures again in a triple-zeta basis on every atom moved 21 smaller cases' barriers by 1.2 kJ/mol (1.4%) on average, and by at most 4. The forces leave out the grid's response. Adding it, on a finer grid, moved 34 structures' free energies by 0.3 kJ/mol on average (0.4% of a typical barrier), and by at most 3.", "separate_reactants": {"about": "The zero of every level is the cluster alone at 1 mol/L, and the etchant together with its waters at 1 mol/L, each in the continuum. The etchant's waters are arranged as in a further search, for forms with fewer hydrogen bonds, whose softer vibrations lower the free energy. ", "cluster": {"centre": "Si2", "centre's_charge": 1.63, "centre's_neighbours": [{"atoms": "Si2–As5", "group": "AsH₂, which leaves", "length_ang": 2.366, "bond_order": 0.91, "charge": -0.13}, {"atoms": "Si2–O1", "group": "OH", "length_ang": 1.647, "bond_order": 0.74, "charge": -0.92, "hydrogen_bonds_accepted": 0, "angle_from_the_leaving_atom": 111}, {"atoms": "Si2–O3", "group": "OH", "length_ang": 1.651, "bond_order": 0.73, "charge": -0.92, "hydrogen_bonds_accepted": 0, "angle_from_the_leaving_atom": 109}, {"atoms": "Si2–O4", "group": "OH", "length_ang": 1.643, "bond_order": 0.74, "charge": -0.91, "hydrogen_bonds_accepted": 0, "angle_from_the_leaving_atom": 117}], "highest_filled_eV": -9.223, "lowest_empty_eV": 0.701}, "etchant_with_its_waters": {"molecules": "HO₂⁻ + 3 H₂O", "highest_filled_eV": -8.871, "imaginary_modes_counted_as_real_per_cm": ["54i"]}}, "mechanism": "oxidation in several steps", "lowest_path_found": [{"point": "the reactants' complex", "molecules": "AsSiH₄O₃⁻ + H₂O₂ + 3 H₂O", "free_energy_at_25_C_kJ_per_mol": {"ωB97M-V": -2.8, "PBE0-D3(BJ)": -7.6, "r²SCAN-D4": -9.9, "LC-ωPBE-D3(BJ)": -1.1, "ωB97M-V in C-PCM": -12.3}, "energy_without_thermal_terms_by_ωB97M-V_kJ_per_mol": -78.9, "centre": "Si2", "centre's_charge": 1.6, "centre's_neighbours": [{"atoms": "Si2–As5", "group": "AsH₂, which leaves", "length_ang": 2.385, "bond_order": 0.85, "charge": -0.2}, {"atoms": "Si2–O1", "group": "O", "length_ang": 1.601, "bond_order": 0.9, "charge": -1.04, "hydrogen_bonds_accepted": 3, "angle_from_the_leaving_atom": 109}, {"atoms": "Si2–O3", "group": "OH", "length_ang": 1.665, "bond_order": 0.71, "charge": -0.92, "hydrogen_bonds_accepted": 0, "angle_from_the_leaving_atom": 111}, {"atoms": "Si2–O4", "group": "OH", "length_ang": 1.659, "bond_order": 0.71, "charge": -0.94, "hydrogen_bonds_accepted": 0, "angle_from_the_leaving_atom": 109}]}, {"point": "saddle 1", "what": "Between the two ends of its descents, Si2–O6 forms.", "unstable_mode_per_cm": "106i", "that_mode_mostly_changes": ["Si2–O6"], "free_energy_at_25_C_kJ_per_mol": {"ωB97M-V": 31.5, "PBE0-D3(BJ)": 35.7, "r²SCAN-D4": 27.0, "LC-ωPBE-D3(BJ)": 38.5, "ωB97M-V in C-PCM": 29.1}, "energy_without_thermal_terms_by_ωB97M-V_kJ_per_mol": -49.0, "centre": "Si2", "centre's_charge": 1.6, "centre's_neighbours": [{"atoms": "Si2–As5", "group": "AsH₂, which leaves", "length_ang": 2.376, "bond_order": 0.87, "charge": -0.15}, {"atoms": "Si2–O1", "group": "OH", "length_ang": 1.683, "bond_order": 0.67, "charge": -0.94, "hydrogen_bonds_accepted": 0, "angle_from_the_leaving_atom": 102}, {"atoms": "Si2–O3", "group": "OH", "length_ang": 1.665, "bond_order": 0.71, "charge": -0.92, "hydrogen_bonds_accepted": 0, "angle_from_the_leaving_atom": 118}, {"atoms": "Si2–O4", "group": "OH", "length_ang": 1.652, "bond_order": 0.74, "charge": -0.94, "hydrogen_bonds_accepted": 0, "angle_from_the_leaving_atom": 118}, {"atoms": "Si2–O6", "group": "O(O)", "length_ang": 2.433, "bond_order": 0.18, "charge": -0.55, "hydrogen_bonds_accepted": 2, "angle_from_the_leaving_atom": 78}]}, {"point": "intermediate 1", "what": "an adduct", "molecules": "AsSiH₆O₅⁻ + 3 H₂O", "free_energy_at_25_C_kJ_per_mol": {"ωB97M-V": 16.6, "PBE0-D3(BJ)": 20.2, "r²SCAN-D4": 11.9, "LC-ωPBE-D3(BJ)": 25.3, "ωB97M-V in C-PCM": 4.0}, "energy_without_thermal_terms_by_ωB97M-V_kJ_per_mol": -72.0, "centre": "Si2", "centre's_charge": 1.59, "centre's_neighbours": [{"atoms": "Si2–As5", "group": "AsH₂, which leaves", "length_ang": 2.416, "bond_order": 0.8, "charge": -0.19}, {"atoms": "Si2–O1", "group": "OH", "length_ang": 1.743, "bond_order": 0.6, "charge": -0.96, "hydrogen_bonds_accepted": 0, "angle_from_the_leaving_atom": 88}, {"atoms": "Si2–O3", "group": "OH", "length_ang": 1.704, "bond_order": 0.65, "charge": -0.89, "hydrogen_bonds_accepted": 1, "angle_from_the_leaving_atom": 122}, {"atoms": "Si2–O4", "group": "OH", "length_ang": 1.688, "bond_order": 0.7, "charge": -0.94, "hydrogen_bonds_accepted": 0, "angle_from_the_leaving_atom": 124}, {"atoms": "Si2–O6", "group": "O(O)", "length_ang": 1.845, "bond_order": 0.49, "charge": -0.55, "hydrogen_bonds_accepted": 1, "angle_from_the_leaving_atom": 83}]}, {"point": "saddle 2", "what": "Between the two ends of its descents, As5–O6 forms, Si2–As5 breaks, O6–O7 breaks and H11 moves from O1 to O7.", "unstable_mode_per_cm": "360i", "that_mode_mostly_changes": ["O6–O7", "As5–O6"], "free_energy_at_25_C_kJ_per_mol": {"ωB97M-V": 37.6, "PBE0-D3(BJ)": 28.1, "r²SCAN-D4": -0.1, "LC-ωPBE-D3(BJ)": 59.3, "ωB97M-V in C-PCM": 23.3}, "energy_without_thermal_terms_by_ωB97M-V_kJ_per_mol": -45.8, "centre": "Si2", "centre's_charge": 1.71, "centre's_neighbours": [{"atoms": "Si2–As5", "group": "AsH₂, which leaves", "length_ang": 2.647, "bond_order": 0.53, "charge": -0.32}, {"atoms": "Si2–O1", "group": "OH", "length_ang": 1.702, "bond_order": 0.63, "charge": -0.91, "hydrogen_bonds_accepted": 1, "angle_from_the_leaving_atom": 172}, {"atoms": "Si2–O3", "group": "OH", "length_ang": 1.689, "bond_order": 0.66, "charge": -0.89, "hydrogen_bonds_accepted": 1, "angle_from_the_leaving_atom": 90}, {"atoms": "Si2–O4", "group": "OH", "length_ang": 1.678, "bond_order": 0.69, "charge": -0.92, "hydrogen_bonds_accepted": 0, "angle_from_the_leaving_atom": 90}, {"atoms": "Si2–O6", "group": "O(O)", "length_ang": 1.705, "bond_order": 0.67, "charge": -0.59, "hydrogen_bonds_accepted": 0, "angle_from_the_leaving_atom": 75}], "other_changing_bonds": [{"atoms": "As5–O6", "length_ang": 2.757, "bond_order": 0.12}, {"atoms": "O6–O7", "length_ang": 1.615, "bond_order": 0.85}]}, {"point": "the products' complex", "molecules": "AsSiH₄O₄⁻ + 4 H₂O", "free_energy_at_25_C_kJ_per_mol": {"ωB97M-V": -386.5, "PBE0-D3(BJ)": -369.1, "r²SCAN-D4": -381.4, "LC-ωPBE-D3(BJ)": -373.5, "ωB97M-V in C-PCM": -386.0}, "energy_without_thermal_terms_by_ωB97M-V_kJ_per_mol": -472.0, "centre": "Si2", "centre's_charge": 1.85, "centre's_neighbours": [{"atoms": "Si2–As5", "group": "AsH₂(O), which leaves", "length_ang": 3.156, "bond_order": 0, "charge": 0.58}, {"atoms": "Si2–O1", "group": "OH", "length_ang": 1.662, "bond_order": 0.7, "charge": -0.93, "hydrogen_bonds_accepted": 0}, {"atoms": "Si2–O3", "group": "O", "length_ang": 1.585, "bond_order": 0.97, "charge": -1.1, "hydrogen_bonds_accepted": 2}, {"atoms": "Si2–O4", "group": "OH", "length_ang": 1.657, "bond_order": 0.71, "charge": -0.95, "hydrogen_bonds_accepted": 0}, {"atoms": "Si2–O6", "group": "O(As)", "length_ang": 1.667, "bond_order": 0.68, "charge": -0.95, "hydrogen_bonds_accepted": 1}]}], "barrier": {"at_25_C_kJ_per_mol": {"ωB97M-V": 40.5, "PBE0-D3(BJ)": 43.2, "r²SCAN-D4": 36.9, "LC-ωPBE-D3(BJ)": 60.4, "ωB97M-V in C-PCM": 41.3}, "range_over_the_methods_kJ_per_mol": 23.5, "that_range_as_percent_of_ωB97M-V's_barrier": 58, "by_ωB97M-V_it_runs": "from the reactants' complex to saddle 2", "its_parts_by_ωB97M-V_kJ_per_mol": {"energy_in_a_vacuum": 18.1, "the_continuum": 15.1, "zero_point_energy": 0.3, "thermal_enthalpy": -3.4, "minus_T_times_entropy": 10.5}, "the_same_rise_by_the_structures'_B3LYP-D4_kJ_per_mol": 44.6}, "rates": [{"celsius": 25, "barrier_by_ωB97M-V_kJ_per_mol": 40.5, "log10_of_the_rate_per_second_with_1_mol_per_L_of_etchant": {"ωB97M-V": 5.7, "PBE0-D3(BJ)": 5.2, "r²SCAN-D4": 6.3, "LC-ωPBE-D3(BJ)": 2.2, "ωB97M-V in C-PCM": 5.6}, "log10_of_the_dilute_rate_constant_from_the_separate_reactants_by_ωB97M-V_L_per_mol_s": 6.2}, {"celsius": 80, "barrier_by_ωB97M-V_kJ_per_mol": 50.4, "log10_of_the_rate_per_second_with_1_mol_per_L_of_etchant": {"ωB97M-V": 5.4, "PBE0-D3(BJ)": 5.8, "r²SCAN-D4": 7.1, "LC-ωPBE-D3(BJ)": 2.2, "ωB97M-V in C-PCM": 6.6}}], "net_reaction": {"about": "That bond's reaction with the neutral reagent, between separate molecules in the continuum with no explicit water, each at 1 mol/L but for water, which is pure. The path's own products may differ from these, as by taking up water. Against eight measured equilibria, ωB97M-V's net reactions are 28 kJ/mol (109%) too favourable for the four in which HF replaces a borate's OH, and 6 (47%) off on average for the rest.", "smiles": "OO + O[Si](O)(O)[AsH2] >> O + O[Si](O)(O)O[AsH2]", "free_energy_at_25_C_kJ_per_mol": {"ωB97M-V": -398.2, "PBE0-D3(BJ)": -377.6, "r²SCAN-D4": -385.4, "LC-ωPBE-D3(BJ)": -389.8, "CCSD(T)": -403.2, "ωB97M-V in C-PCM": -389.8}, "energy_without_thermal_terms_by_ωB97M-V_kJ_per_mol": -413.4}, "other_saddles_or_held_points": {"about": "These are the structures' own B3LYP-D4 energies, with no thermal terms, above the reactants' complex. None is on the paths above.", "list": [{"between": ["the products' complex", "an intermediate with the bond broken and a new group on the centre"], "is_a_saddle": true, "energy_kJ_per_mol": 35.0, "changing_bonds_ang": ["As–O 2.86", "O–O 1.65", "O–H 2.12"]}, {"between": ["an intermediate with the bond broken and a new group on the centre", "an adduct"], "is_a_saddle": true, "energy_kJ_per_mol": 47.3, "changing_bonds_ang": ["Si–As 2.99"]}, {"between": ["the reactants' complex", "an adduct"], "is_a_saddle": true, "energy_kJ_per_mol": 70.1, "changing_bonds_ang": ["Si–O 2.13", "O–H 1.30", "O–H 1.13"]}]}, "starts_in_the_search": 6971, "series": ["Si(OH)₃ bound to a dopant, in which what changes is the group that leaves", "Si(OH)₃–AsH₂ with each etchant"], "structures_ang": {"the separate cluster": ["O 0.203 -0.043 -1.930", "Si 0.208 0.272 -0.313", "O -0.180 1.840 0.026", "O 1.807 0.113 0.031", "As -1.295 -1.162 0.819", "H -0.650 -0.115 -2.384", "H -1.116 2.091 0.067", "H 2.094 0.246 0.947", "H -0.417 -2.383 0.568", "H -0.653 -0.860 2.169"], "the reactants' complex": ["O 0.033 -0.761 0.421", "Si -1.123 -0.700 -0.684", "O -2.142 -2.017 -0.696", "O -0.503 -0.751 -2.222", "As -2.338 1.335 -0.421", "O 2.418 -0.716 -0.623", "O 2.113 0.093 -1.781", "O 1.884 2.475 -0.604", "O 0.644 1.523 1.618", "O -0.078 -2.472 2.459", "H 1.509 -0.792 -0.172", "H -2.765 -2.091 0.042", "H 0.422 -0.414 -2.263", "H -3.551 0.873 -1.224", "H -2.947 0.904 0.911", "H 2.076 1.019 -1.398", "H 2.736 2.854 -0.339", "H 1.443 2.204 0.246", "H -0.189 1.993 1.772", "H 0.373 0.647 1.208", "H -0.042 -1.852 1.676", "H 0.028 -3.355 2.076"], "saddle 1": ["O 1.601 1.557 -2.605", "Si 0.972 0.737 -1.276", "O -0.634 0.622 -1.702", "O 1.847 -0.651 -1.467", "As 1.545 2.172 0.528", "O 0.199 -0.528 0.653", "O 0.373 -1.950 0.346", "O -2.334 -0.342 1.313", "O 1.631 -0.454 2.883", "O -2.214 -2.337 -0.576", "H 1.335 2.484 -2.691", "H -1.166 0.164 -1.033", "H 1.508 -1.370 -0.886", "H 1.202 3.450 -0.236", "H 0.184 2.108 1.206", "H -0.494 -2.190 -0.066", "H -1.341 -0.346 1.128", "H -2.638 0.541 1.056", "H 1.090 -0.451 2.037", "H 2.143 0.367 2.835", "H -2.468 -1.596 0.025", "H -2.339 -1.989 -1.472"], "intermediate 1": ["O 2.436 1.417 -1.799", "Si 1.566 0.723 -0.457", "O 0.522 -0.238 -1.400", "O 2.933 -0.101 0.095", "As 0.967 2.966 0.213", "O 0.630 0.258 1.064", "O 0.920 -1.073 1.612", "O -2.009 0.483 1.527", "O -3.097 -1.745 0.413", "O -0.494 -2.471 -0.235", "H 3.141 0.842 -2.135", "H 0.730 -0.200 -2.345", "H 2.700 -0.697 0.828", "H 0.505 3.412 -1.169", "H -0.452 2.713 0.703", "H 0.377 -1.675 1.031", "H -2.303 1.337 1.177", "H -1.036 0.446 1.319", "H -3.610 -1.501 -0.373", "H -2.777 -0.884 0.790", "H -0.204 -1.721 -0.808", "H -1.446 -2.291 -0.053"], "saddle 2": ["O -0.808 -1.463 0.276", "Si 0.840 -1.062 0.139", "O 0.811 0.076 1.387", "O 1.390 -2.576 0.608", "As 3.327 -0.353 -0.428", "O 0.790 -0.558 -1.489", "O -0.665 -0.617 -2.186", "O -1.189 1.973 1.070", "O -2.765 -0.252 1.709", "O -1.337 1.989 -1.661", "H -1.217 -1.344 -0.607", "H 1.670 0.450 1.632", "H 2.351 -2.671 0.668", "H 3.116 0.988 -1.122", "H 3.560 -1.100 -1.737", "H -0.913 0.338 -2.064", "H -0.665 2.611 -1.978", "H -1.906 1.355 1.338", "H -2.697 -0.480 2.648", "H -2.026 -0.747 1.268", "H -1.277 2.031 -0.671", "H -0.389 1.413 1.202"], "the products' complex": ["O 3.121 -0.246 0.757", "Si 1.492 -0.168 0.436", "O 0.988 -1.118 -0.729", "O 0.876 -0.510 1.935", "As 1.544 2.933 1.021", "O 1.092 1.408 0.068", "O -0.780 -0.330 -2.516", "O -1.887 -0.674 1.498", "O -1.647 1.345 -0.464", "O -0.925 -2.803 -0.019", "H 3.712 -0.183 -0.007", "H -0.080 -0.633 -1.855", "H -0.109 -0.553 1.947", "H 1.230 3.869 -0.145", "H 0.155 3.139 1.631", "H -1.300 -1.124 -2.711", "H -1.922 0.054 0.835", "H -1.711 -1.481 0.959", "H -1.557 0.771 -1.259", "H -0.705 1.518 -0.239", "H -0.172 -2.203 -0.316", "H -1.416 -3.012 -0.827"]}, "run_times": ["search by a learned potential (OrbMol-v2) plus a model of solvation, 3 runs (11 to 22 atoms): 114 to 1,498 s each on 16 vCPUs (AMD EPYC).", "convergence of saddles, with the descents to their ends, by B3LYP-D4 in C-PCM water, in PySCF, 5 runs (22 atoms): 441 to 682 s each on 8 vCPUs (AMD EPYC, Intel Xeon).", "relaxation of the lowest candidates by B3LYP-D4 in C-PCM water, in PySCF, 3 runs (22 atoms): 262 to 379 s each on 8 vCPUs (AMD EPYC, Intel Xeon).", "vibrations by B3LYP-D4 in C-PCM water, in PySCF, 5 runs (22 atoms): 505 to 814 s each on 16 vCPUs (AMD EPYC, Intel Xeon).", "def2-TZVPD single points in PySCF, in four functionals in SMD water, and in ωB97M-V also in C-PCM and a vacuum, 12 runs (3 to 22 atoms): 18 to 711 s each on 4 vCPUs (AMD EPYC, Intel Xeon).", "search by a learned potential (OrbMol-v2) plus a model of solvation, 3 runs (3 to 10 atoms): 10 to 208 s each on 4 vCPUs (AMD EPYC).", "relaxation of the lowest candidates by B3LYP-D4 in C-PCM water, in PySCF, 5 runs (3 to 12 atoms): 17 to 226 s each on 4 vCPUs (AMD EPYC, Intel Xeon).", "vibrations by B3LYP-D4 in C-PCM water, in PySCF, 5 runs (3 to 12 atoms): 7 to 335 s each on 4 vCPUs (AMD EPYC, Intel Xeon)."]}